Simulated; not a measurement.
{"material": "AlN with Sc on 16.7% of the cation sites, with the dopants in quasi-random arrangement 3, stress-free", "wanted": "its permittivity, stiffness and piezoelectric constants", "series": ["AlN with 8 Sc on cation sites, in a cell of 48 formula units, stress-free: the dopants' arrangement changes", "AlN with 8 X on cation sites, in a cell of 48 formula units, with the dopants in quasi-random arrangement 3, stress-free: the element X changes", "AlN with n Sc on cation sites, in a cell of 48 formula units, with the dopants in quasi-random arrangement 3, stress-free: the number n changes"], "method": "Plane-wave PAW DFT in our DFT code, at 0 K, in a neutral periodic cell of 48 formula units, Al40Sc8N48, with a smooth cutoff centred at 570 eV (510 in HSE06). Structures were searched with the learned potential PET-MAD, and relaxed on the forces of r²SCAN+rVV10. The cations are in one fixed quasi-random arrangement. The cell's a and c are relaxed, and it keeps its hexagonal shape. Values in r²SCAN, PBEsol, LDA and HSE06 are each relaxed again in that functional, on its own lattice. Gaps are between the last filled and the first empty level on four k-points that include Γ, after a search for lower electronic states. Optical permittivities and Born charges are by perturbation theory, on k-points that our DFT code refines. The ions' harmonic response, the stiffness and the Berry phases are by finite differences on the k-point (¼, ¼, ¼), and in HSE06 on those four points.", "definitions": "Permittivities are relative and at fixed strain, stiffnesses are at fixed field, and piezoelectric constants are the proper ones. All are those of one domain, with no part from moving walls, hopping defects or a change of phase. Axis 3 is c, from a cation to the anion that it bonds along c, and the tensors are averaged about it. d33f = e33/C33 and e31f = e31 − e33·C13/C33 are a clamped film's, kt² = e33²/(e33² + ε₀·ε33·C33), and the sound speed is the longitudinal one at open circuit. The effective polar frequency is that at which one vibration with all the Born charges' strength would give the ions' part of the permittivity. The shifts are means along axis 3, for a field or a strain along it, and linearity is tested only there. Coordinations are Hoppe's effective ones.", "known_errors": ["Mean errors of r²SCAN+rVV10 against measurements at room temperature, with marks that were set beforehand: undoped wurtzites' stiffness, 5% on 15 values (mark 10%); undoped wurtzites' piezoelectric constants, 17% on 6 values (mark 20%); undoped wurtzites' static permittivity, 8% on 5 values (mark 15%); AlScN's stiffness, 5% on 14 values (mark 10%) and 8% on 6 changes with doping (mark 50%); AlScN's piezoelectric constants e, 10% on 11 values (mark 20%) and 22% on 2 changes with doping (mark 50%); AlScN's piezoelectric constants d, 13% on 7 values (mark 30%); d33 in wurtzite alloys other than AlScN, 57% on 4 values (mark 30%), which misses; their gain in d33, 37% on 6 changes with doping (mark 50%); AlN alloys' coupling, 36% on 7 values (mark 30%) and 65% on 2 changes with doping (mark 50%), which misses; AlN alloys' sound speed, 6% on 5 values (mark 7%) and 20% on 3 changes with doping (mark 50%); AlN alloys' static permittivity, 19% on 8 values (mark 20%); wurtzites' optical permittivity, 12% on 11 values (mark 10%) and 37% on 5 changes with doping (mark 50%), which misses.", "For AlN and its alloys alone, the sizes were off by these amounts: static permittivity −35 to +15% (9 values); constants e −13 to +24% (14 values); constants d −22 to +28% (9 values); coupling −4 to +94% (7 values); stiffness −16 to +14% (19 values); optical permittivity −6 to −3% (3 values).", "Most alloys' measured values are films' or resonators', and laboratories differ by up to about half, so that error may not all be the method's. Strained films, GaN's piezoelectric constants and hosts other than AlN, GaN and ZnO weren't checked against measurements.", "Against denser k-meshes, in three alloys, the semilocal permittivities, stiffnesses and e33 moved by 0.2% at most, and the shears' e by under 2%.", "In 8 polar cells VASP, along our DFT code's patterns of shifts, differed on average by 12.6% in the ions' part of ε33, 1.2% in e33 and 0.3% in C33.", "In 12 nitride alloys, the standard deviation between two or three quasi-random arrangements was 0 to 8% in e33, 1 to 12% in d33f and 0 to 5% in ε33."], "phases": {"wurtzite": {"static_permittivity_33": {"r²SCAN+rVV10": 10.69, "r²SCAN": 10.72, "PBEsol": 11.43, "LDA": 11.17, "HSE06": 10.63}, "static_permittivity_11": {"r²SCAN+rVV10": 8.63, "r²SCAN": 8.66, "PBEsol": 9.16, "LDA": 8.97, "HSE06": 8.52}, "optical_permittivity_33": {"r²SCAN+rVV10": 4.79, "r²SCAN": 4.77, "PBEsol": 5.23, "LDA": 5.15, "HSE06": 4.63}, "optical_permittivity_11": {"r²SCAN+rVV10": 4.6, "r²SCAN": 4.58, "PBEsol": 4.99, "LDA": 4.92, "HSE06": 4.45}, "e33_C_per_m2": {"r²SCAN+rVV10": 1.93, "r²SCAN": 1.86, "PBEsol": 2.01, "LDA": 2.1, "HSE06": 1.95}, "e31_C_per_m2": {"r²SCAN+rVV10": -0.67, "r²SCAN": -0.64, "PBEsol": -0.7, "LDA": -0.73, "HSE06": -0.67}, "e15_C_per_m2": {"r²SCAN+rVV10": -0.29, "r²SCAN": -0.27, "PBEsol": -0.3, "LDA": -0.32, "HSE06": -0.28}, "d33_pm_per_V": {"r²SCAN+rVV10": 10.0, "r²SCAN": 9.5, "PBEsol": 11.9, "LDA": 12.2, "HSE06": 10.2}, "d31_pm_per_V": {"r²SCAN+rVV10": -3.8, "r²SCAN": -3.6, "PBEsol": -4.6, "LDA": -4.7, "HSE06": -3.9}, "d15_pm_per_V": {"r²SCAN+rVV10": -2.6, "r²SCAN": -2.5, "PBEsol": -3.0, "LDA": -3.1, "HSE06": -2.6}, "d33f_pm_per_V": {"r²SCAN+rVV10": 6.67, "r²SCAN": 6.42, "PBEsol": 7.59, "LDA": 7.68, "HSE06": 6.79}, "e31f_C_per_m2": {"r²SCAN+rVV10": -1.5, "r²SCAN": -1.42, "PBEsol": -1.63, "LDA": -1.73, "HSE06": -1.52}, "thickness_coupling_kt2_percent": {"r²SCAN+rVV10": 12.0, "r²SCAN": 11.2, "PBEsol": 13.1, "LDA": 14.0, "HSE06": 12.3}, "C33_GPa": {"r²SCAN+rVV10": 289, "r²SCAN": 290, "PBEsol": 264, "LDA": 273, "HSE06": 287}, "C11_GPa": {"r²SCAN+rVV10": 352, "r²SCAN": 351, "PBEsol": 329, "LDA": 344, "HSE06": 353}, "C12_GPa": {"r²SCAN+rVV10": 147, "r²SCAN": 143, "PBEsol": 143, "LDA": 152, "HSE06": 146}, "C13_GPa": {"r²SCAN+rVV10": 125, "r²SCAN": 122, "PBEsol": 123, "LDA": 131, "HSE06": 125}, "C44_GPa": {"r²SCAN+rVV10": 109, "r²SCAN": 109, "PBEsol": 100, "LDA": 104, "HSE06": 110}, "sound_speed_along_c_km_per_s": {"r²SCAN+rVV10": 9.92, "r²SCAN": 9.92, "PBEsol": 9.57, "LDA": 9.67, "HSE06": 9.9}, "gap_eV": {"r²SCAN+rVV10": 4.33, "r²SCAN": 4.36, "PBEsol": 3.81, "LDA": 3.8, "HSE06": 5.25}, "lattice_constants_A": {"r²SCAN+rVV10": [3.179, 5.004], "r²SCAN": [3.183, 5.014], "PBEsol": [3.186, 5.005], "LDA": [3.161, 4.961], "HSE06": [3.181, 5.0]}, "what_explains_them_in_r²SCAN+rVV10": {"c_over_a": 1.574, "mean_u": 0.3865, "least_and_most_buckling_of_a_column_A": [0.37, 0.62], "volume_per_cation_site_A3": 21.9, "density_g_per_cm3": 3.335, "by_element": {"Al": {"coordination": 4.0, "bond_A": 1.9, "bader_charge_e": 2.5, "born_charge_11_33_e": [2.58, 2.72], "shift_against_N_pm_per_MV_per_cm": 0.23, "shift_against_N_pm_per_percent_of_strain": 0.95}, "Sc": {"coordination": 4.0, "bond_A": 2.057, "bader_charge_e": 1.88, "born_charge_11_33_e": [2.97, 3.15], "shift_against_N_pm_per_MV_per_cm": 0.36, "shift_against_N_pm_per_percent_of_strain": 2.27}, "N": {"coordination": 3.9, "bond_A": 1.916, "bader_charge_e": -2.39, "born_charge_11_33_e": [-2.65, -2.8]}}, "largest_shear_stress_that_the_held_shape_leaves_GPa": 0.2, "effective_polar_frequency_11_33_per_cm": [643, 561], "ions'_part_of_the_permittivity_33": {"linear": 5.9, "between fields of ±1 MV/cm": 5.89}, "with_the_ions_clamped": {"e33_C_per_m2": -0.49, "C33_GPa": 414}, "ions'_part_of_e33_C_per_m2": {"linear": 2.41, "between strains of ±0.5%": 2.42}}}}, "changes": {"from": "AlN with Sc on 16.7% of the cation sites, stress-free", "the wurtzite phase's static permittivity along c": {"r²SCAN+rVV10": -0.23, "r²SCAN": -0.22, "PBEsol": -0.23, "LDA": -0.24, "HSE06": -0.23, "methods_agree_on_the_sign": "yes"}, "the wurtzite phase's e33, in C/m²": {"r²SCAN+rVV10": -0.06, "r²SCAN": -0.06, "PBEsol": -0.07, "LDA": -0.08, "HSE06": -0.06, "methods_agree_on_the_sign": "yes"}, "the wurtzite phase's d33 with its plane clamped, in pm/V": {"r²SCAN+rVV10": -0.31, "r²SCAN": -0.29, "PBEsol": -0.4, "LDA": -0.42, "HSE06": -0.32, "methods_agree_on_the_sign": "yes"}, "the wurtzite phase's thickness coupling kt², in %": {"r²SCAN+rVV10": -0.6, "r²SCAN": -0.6, "PBEsol": -0.7, "LDA": -0.9, "HSE06": -0.6, "methods_agree_on_the_sign": "yes"}, "the wurtzite phase's C33, in GPa": {"r²SCAN+rVV10": 4, "r²SCAN": 3, "PBEsol": 4, "LDA": 4, "HSE06": 4, "methods_agree_on_the_sign": "yes"}}, "r²SCAN+rVV10_structure_of_the_wurtzite_phase": {"cell_A": [[9.537, 0.0, 0.0], [0.0, 11.013, 0.0], [0.0, 0.0, 10.009]], "fractional_positions": {"Al": "0.9994 0.0001 0.9984; 0.1632 0.2489 0.0007; 0.9992 0.1656 0.2506; 0.1651 0.4114 0.2506; 0.9977 0.9985 0.5030; 0.1642 0.2531 0.5003; 0.0014 0.1657 0.7504; 0.1649 0.4144 0.7505; 0.0043 0.5005 0.9981; 0.1598 0.7475 0.9952; 0.9989 0.6648 0.2519; 0.9998 0.4994 0.5037; 0.1597 0.7468 0.5066; 0.9989 0.6652 0.7509; 0.1664 0.9176 0.7554; 0.3335 0.0078 0.0012; 0.4973 0.2575 0.9976; 0.3340 0.1764 0.2477; 0.4961 0.4181 0.2500; 0.5005 0.2562 0.5040; 0.3319 0.1699 0.7535; 0.4989 0.4181 0.7502; 0.3275 0.4919 0.9984; 0.5068 0.9196 0.2520; 0.3289 0.4955 0.5033; 0.3279 0.6624 0.7529; 0.4970 0.9192 0.7523; 0.8379 0.2529 0.9953; 0.6732 0.0026 0.5083; 0.8371 0.2499 0.5078; 0.6666 0.1722 0.7489; 0.8348 0.4173 0.7523; 0.6658 0.4992 0.9968; 0.8413 0.7451 0.0011; 0.6694 0.6674 0.2503; 0.8330 0.9121 0.2527; 0.6703 0.4970 0.5039; 0.8375 0.7476 0.4996; 0.6728 0.6641 0.7518; 0.8389 0.9123 0.7484", "Sc": "0.1639 0.9191 0.2398; 0.3315 0.0068 0.4956; 0.5004 0.7474 0.9912; 0.3269 0.6596 0.2451; 0.5032 0.7468 0.4988; 0.6731 0.0020 0.9882; 0.6665 0.1652 0.2498; 0.8328 0.4210 0.2450", "N": "0.9837 0.0057 0.1873; 0.1626 0.2467 0.1915; 0.0002 0.1647 0.4435; 0.1623 0.4161 0.4425; 0.0013 0.0001 0.6934; 0.1658 0.2494 0.6910; 0.0003 0.1647 0.9394; 0.1631 0.4113 0.9396; 0.0136 0.5049 0.1877; 0.1518 0.7454 0.1814; 0.9995 0.6633 0.4433; 0.1543 0.9088 0.4468; 0.0008 0.4998 0.6941; 0.1646 0.7508 0.6982; 0.0003 0.6629 0.9385; 0.1683 0.9185 0.9501; 0.3492 0.0114 0.1942; 0.4927 0.2589 0.1862; 0.3338 0.1862 0.4372; 0.5013 0.4208 0.4433; 0.3313 0.0029 0.7026; 0.4977 0.2521 0.6939; 0.3313 0.1722 0.9432; 0.4978 0.4210 0.9384; 0.3289 0.4824 0.1869; 0.5075 0.7555 0.2045; 0.3187 0.6593 0.4523; 0.5142 0.9250 0.4419; 0.3310 0.4971 0.6933; 0.4999 0.7480 0.7125; 0.3175 0.6559 0.9441; 0.4880 0.9250 0.9378; 0.6715 0.9881 0.1933; 0.8444 0.2470 0.1831; 0.6688 0.1697 0.4597; 0.8355 0.4135 0.4538; 0.6694 0.0002 0.7024; 0.8367 0.2508 0.6974; 0.6662 0.1845 0.9393; 0.8361 0.4187 0.9455; 0.6501 0.5077 0.1853; 0.8356 0.7467 0.1930; 0.6825 0.6572 0.4395; 0.8337 0.9154 0.4459; 0.6669 0.4987 0.6942; 0.8347 0.7481 0.6888; 0.6838 0.6603 0.9385; 0.8503 0.9052 0.9353"}}, "run_times": ["one phase's search with PET-MAD, and its r²SCAN+rVV10 relaxations in our DFT code (96 atoms): 151 s on 4 vCPUs (AMD EPYC).", "one phase's search with PET-MAD, and its r²SCAN+rVV10 relaxations in our DFT code (96 atoms): 193 s on 8 vCPUs (AMD EPYC).", "r²SCAN+rVV10 relaxations and responses to fields and strains, for 1 phase, in our DFT code (96 atoms): 731 s on 8 vCPUs (AMD EPYC).", "the phases relaxed again in r²SCAN, in our DFT code, with steps from PET-MAD (96 atoms): 41 s on 4 vCPUs (AMD EPYC).", "r²SCAN relaxations and responses to fields and strains, for 1 phase, in our DFT code (96 atoms): 467 s on 8 vCPUs (AMD EPYC).", "the phases relaxed again in PBEsol, in our DFT code, with steps from PET-MAD (96 atoms): 28 s on 4 vCPUs (AMD EPYC).", "PBEsol relaxations and responses to fields and strains, for 1 phase, in our DFT code (96 atoms): 297 s on 8 vCPUs (AMD EPYC).", "the phases relaxed again in LDA, in our DFT code, with steps from PET-MAD (96 atoms): 33 s on 4 vCPUs (AMD EPYC).", "LDA relaxations and responses to fields and strains, for 1 phase, in our DFT code (96 atoms): 252 s on 8 vCPUs (AMD EPYC).", "HSE06 relaxations and responses to fields and strains, for 1 phase, in our DFT code (96 atoms): 118 s on one H100."]}